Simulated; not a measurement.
{"formula": "PdPt2Ga6", "space_group": "P-3m1", "property": "Bader charges", "method": {"name": "r²SCAN, with Bader's analysis of the density", "program": "our DFT code", "known_error": "In our tests on over 100 crystals, our DFT code's and VASP's mean charges of an element differed by 0.01 e in the median, and by about 0.3 e at most, in perchlorates, where our DFT code's match a calculation with all the electrons."}, "notes": ["Sites are numbered by element in the order of the structure's list, and are given only where an element's atoms differ by 0.05 e or more.", "A Bader charge is not an oxidation state: in a salt it's usually smaller, and in an alloy it also counts how the atoms share the space.", "Our own script averages the atoms' charges, and gives any maximum of the density on a bond between two like atoms of a non-metal or metalloid to those atoms.", "Electrons between the atoms, as in an electride, count as an atom's unless the density has a maximum there.", "The values leave out spin–orbit coupling."], "structure": {"cell": {"a": 4.179, "c": 10.334}, "sites": [["Pd", "1a", 0, 0, 0], ["Pt", "2d", "1/3", "2/3", 0.332], ["Ga", "2c", 0, 0, 0.2486], ["Ga", "2d", "1/3", "2/3", 0.0835], ["Ga", "2d", "1/3", "2/3", 0.5812]], "relaxed_in": "r²SCAN", "starting_structure": "a calculated one from the Alexandria database"}, "values": {"mean_charges_e": {"Pd": -0.98, "Pt": -1.39, "Ga": 0.63}, "charges_of_unlike_sites_e": {"Ga1": 0.65, "Ga2": 0.53, "Ga3": 0.7}, "mean_basin_volumes_Å3": {"Pd": 20.6, "Pt": 23.8, "Ga": 14.7}}, "ground_state": {"method": "r²SCAN", "program": "our DFT code", "energy_above_hull_meV_per_atom": 8, "magnetic_order": "none"}, "run_times": {"this_property": ["Our DFT code, r²SCAN single point with Bader charges (9 atoms, 576 k-points): 21 s on 4 vCPUs (AMD EPYC)."]}}